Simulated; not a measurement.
{"formula": "Ti5MnAl2", "space_group": "I4/mmm", "property": "relaxed structure and formation energy", "method": {"name": "r²SCAN", "program": "dft", "known_error": "On magnetic metals in our tests, it missed measured formation enthalpies by 0.08 eV per atom and volumes by 2% on average. Its competing phases and elements may have used any of our builds. Put on one zero, their energies agreed within 0.13 meV per atom in nine of ten, but about one magnetic run in fifty ended in another state."}, "notes": ["A learned potential took the relaxation's first steps, and DFT finished it. No distortion of lower symmetry was looked for, except any that an order of spins or orbitals brings, so the crystal may be unstable against one.", "The hull is built from a list of measured and predicted phases of these elements, in the same method. Most of those were relaxed by a learned potential and then loosely by DFT, which in a few left the potential's cell as it was.", "In our tests the cohesive energies of 22 transition metals missed by 0.4 eV per atom on average, and a compound carries its elements' errors in proportion.", "The states at the Fermi level are averaged over about 0.1 eV.", "A label such as Ti1 counts that element's sites, in the structure's order.", "The formation energy is relative to ω-Ti (lower in r²SCAN than its usual form), antiferromagnetic δ-Mn (lower in r²SCAN than its usual form) and fcc Al.", "Our list of phases has no other structure of this formula, so none was compared.", "r²SCAN can give a metal moments that are too large, or that the real one lacks, and can choose the wrong order."], "structure": {"cell": {"a": 4.521, "c": 12.359}, "sites": [["Ti", "2a", 0, 0, 0], ["Ti", "8g", 0, 0.5, 0.1184], ["Mn", "2b", 0, 0, 0.5], ["Al", "4e", 0, 0, 0.2492]], "relaxed_in": "r²SCAN", "before_relaxation": {"source": "a calculated one from the Alexandria database", "space_group": "I4/mmm", "cell": {"a": 4.522, "c": 12.221}, "sites": [["Ti", "2a", 0, 0, 0], ["Ti", "8g", 0, 0.5, 0.1154], ["Mn", "2b", 0, 0, 0.5], ["Al", "4e", 0, 0, 0.2504]]}}, "values": {"formation_energy_eV_per_atom": -0.227, "energy_above_hull_meV_per_atom": 106, "cohesive_energy_eV_per_atom": 4.46, "band_gap_eV": 0.0, "states_at_fermi_level_per_eV_per_atom": 0.48, "unenhanced_sommerfeld_coefficient_mJ_per_K2_per_mol_of_atoms": 1.13, "density_g_per_cm3": 4.58, "volume_Å3_per_atom": 15.79, "magnetic_order": "ferrimagnetic", "kind_of_order_is_decided_in_this_method": true, "net_moment_μB_per_formula_unit": 2.06, "dimensions_of_bonding": 3, "is_polar": false, "nearest_neighbours_Å": {"Ti–Mn": 2.69, "Ti–Ti": 2.69, "Ti–Al": 2.78}, "neighbours": {"Ti1": "8 Ti at 2.69 Å, 2 Al at 3.08 Å and 4 Mn at 3.20 Å", "Ti2": "8 Ti at 2.69 to 3.25 Å, 2 Mn at 2.69 Å and 4 Al (2 at 2.78 and 2 at 2.79 Å)", "Mn": "12 Ti (8 at 2.69 and 4 at 3.20 Å) and 2 Al at 3.10 Å", "Al": "9 Ti (4 at 2.78, 4 at 2.79 and 1 at 3.08 Å), 1 Mn at 3.10 Å and 4 Al at 3.20 Å"}, "lowest_mixture_of_other_formulas": [{"formula": "Ti3Al", "space_group": "P6_3/mmc", "share_of_atoms": 0.5, "formation_energy_eV_per_atom": -0.296, "structure_is_from": "the Materials Project"}, {"formula": "Ti2MnAl", "space_group": "F-43m", "share_of_atoms": 0.5, "formation_energy_eV_per_atom": -0.368, "structure_is_from": "the Materials Project"}], "energy_above_that_mixture_meV_per_atom": 106}, "run_times": {"relaxation_and_ground_state": ["The learned potential PET-OMat, first guess at the structure, which DFT may not use (8 atoms): 13 s on 4 vCPUs (AMD EPYC).", "r²SCAN single point (8 atoms, 75 k-points, spin-polarised): 1.8 min on 4 vCPUs (Intel Xeon).", "r²SCAN relaxation, 4 runs (spin-polarised): from 15 s (8 atoms, 256 k-points, 6 steps) to 47 s (16 atoms, 144 k-points, 6 steps) on 16 vCPUs (Intel Xeon), summing to 1.9 min.", "r²SCAN relaxation (8 atoms, 288 k-points, 6 steps): 13 s on 4 vCPUs (Intel Xeon).", "r²SCAN single point, 17 runs: from 9 s (8 atoms, 243 k-points, light settings) to 72 s (16 atoms, 128 k-points, spin-polarised, light settings) on 4 vCPUs (Intel Xeon), summing to 8.3 min.", "r²SCAN single point, 6 runs (spin-polarised): from 13 s (16 atoms, 128 k-points, light settings) to 28 s (32 atoms, 64 k-points, light settings) on 16 vCPUs, summing to 2.2 min.", "r²SCAN relaxation, with its SCF unconverged (8 atoms, 256 k-points, spin-polarised, 1 step): 68 s on 16 vCPUs (Intel Xeon).", "r²SCAN relaxation (8 atoms, 256 k-points, spin-polarised, 9 steps): 5.8 min on 16 vCPUs (Intel Xeon).", "r²SCAN single point with band energies (8 atoms, 784 k-points, bands at 172 k-points, spin-polarised): 13 s on 16 vCPUs (Intel Xeon).", "Together these used 3.7 vCPU-hours."]}}